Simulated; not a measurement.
{"formula": "Ca2NF", "space_group": "Fd-3m", "property": "effective masses", "method": {"name": "r²SCAN without spin–orbit coupling or phonons, as the bare bands' conductivity masses, averaged over each edge's carriers at 300 K", "program": "The DFT code and BoltzTraP2 26.3.1"}, "notes": ["The distance to the next band is the least at one k-point, among the states within 0.1 eV of the edge.", "The remaining notes are on the crystal's structure and ground state.", "The gap in r²SCAN is typically 20 to 30% too narrow, by our tests."], "caution": "Some of these results are doubtful; see the notes after them.", "structure": {"origin_choice": 2, "cell": {"a": 9.93}, "sites": [["Ca", "32e", 0.2396, 0.2396, 0.2396], ["N", "16c", 0, 0, 0], ["F", "16d", 0.5, 0.5, 0.5]], "relaxed_in": "r²SCAN", "starting_structure": "a calculated one from the Open Quantum Materials Database"}, "values": {"electron_mass_mₑ": 0.51, "electron_density_of_states_mass_mₑ": 0.49, "effective_density_of_conduction_states_at_300_K_per_cm3": 8.7e+18, "conduction_bottom_at": "Γ", "distance_to_the_next_conduction_band_eV": 0.44, "hole_mass_mₑ": 6.4, "hole_density_of_states_mass_mₑ": 24, "effective_density_of_valence_states_at_300_K_per_cm3": 3e+21, "valence_top_at": "L", "distance_to_the_next_valence_band_eV": 0.0}, "ground_state": {"method": "r²SCAN", "program": "dft", "energy_above_hull_meV_per_atom": 0, "magnetic_order": "none"}, "notes_on_the_results": {"notes": ["The valence band comes within 0.02 eV of its top at Γ too."], "on_the_method": {"known_error": "We have no test on bands as narrow as its holes', whose masses depend strongly on the functional, and whose real carriers often hop as small polarons, while in our tests the electrons' masses of 12 semiconductors were 8% off HSE06's."}}, "run_times": {"this_property": ["r²SCAN single point with band energies, 2 runs (16 atoms, 4×4×4 k-mesh): 4 s (bands at 1 k-point) and 5 s (bands at 16 k-points) on 4 vCPUs.", "r²SCAN single point with band energies, 4 runs (16 atoms, 4×4×4 k-mesh): from 5 s (bands at 129 k-points) to 21 s (bands at 320 k-points) on 16 vCPUs, summing to 44 s.", "BoltzTraP2, band interpolation and Boltzmann transport (16 atoms, 11 bands, 200 irreducible k-points): 6 s on 4 vCPUs (AMD EPYC).", "Together these used 13 vCPU-minutes."]}}